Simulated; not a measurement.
{"formula": "CsNaB2Cl8", "space_group": "P-3", "property": "electric field gradients and quadrupole couplings", "method": {"name": "r²SCAN+rVV10", "program": "dft", "known_error": "In our tests on 74 crystals, 83 quadrupole couplings of various elements lay typically 10% from the measured ones, and within 25% four times in five, though small ones can be far off."}, "notes": ["The gradients are for atoms at rest. Vzz is the tensor's principal value of largest size. A coupling is the size of eQVzz/h, for the isotope's tabulated quadrupole moment Q (Stone, IAEA, INDC(NDS)-0833, 2021). A site's number counts its element's sites in the structure's order.", "The remaining notes are on the crystal's structure and ground state.", "The gap of a halide in r²SCAN+rVV10 is typically 25 to 35% too narrow, by our tests."], "structure": {"cell": {"a": 6.093, "c": 9.121}, "sites": [["Cs", "1a", 0, 0, 0], ["Na", "1b", 0, 0, 0.5], ["B", "2d", "1/3", "2/3", 0.2489], ["Cl", "2d", "1/3", "2/3", 0.0454], ["Cl", "6g", 0.0343, 0.3876, 0.315]], "relaxed_in": "r²SCAN+rVV10", "starting_structure": "a calculated one from the Alexandria database"}, "values": {"sites": {"Cs": {"Vzz_1e21_V_per_m2": 3.52, "asymmetry": 0.0, "isotope": "133Cs", "quadrupole_coupling_size_MHz": 0.292, "highest_NQR_line_MHz": 0.063}, "Na": {"Vzz_1e21_V_per_m2": -0.041, "asymmetry": 0.0, "isotope": "23Na", "quadrupole_coupling_size_MHz": 0.104, "highest_NQR_line_MHz": 0.052}, "B": {"Vzz_1e21_V_per_m2": -0.081, "asymmetry": 0.0, "isotope": "11B", "quadrupole_coupling_size_MHz": 0.08, "highest_NQR_line_MHz": 0.04}, "Cl1": {"Vzz_1e21_V_per_m2": 21.9, "asymmetry": 0.0, "Vzz_axis": "along c (towards a neighbouring B)", "isotope": "35Cl", "quadrupole_coupling_size_MHz": 43.2, "highest_NQR_line_MHz": 21.6}, "Cl2": {"Vzz_1e21_V_per_m2": 21.7, "asymmetry": 0.06, "Vzz_axis": "towards a neighbouring B", "isotope": "35Cl", "quadrupole_coupling_size_MHz": 42.9, "highest_NQR_line_MHz": 21.4}}}, "ground_state": {"method": "r²SCAN+rVV10", "program": "dft", "energy_above_hull_meV_per_atom": 2, "magnetic_order": "none"}, "notes_on_the_results": {"notes": ["By Löwdin's projections, Cl1's p orbital along the axis of Vzz holds 1.47 electrons, and the two across it 1.88 each on average; Cl2's p orbital along the axis of Vzz holds 1.49 electrons, and the two across it 1.91 each on average. These counts move charge from anions to cations, so they compare only between sites with like neighbours, and to about 0.03 electron. In our tests such counts followed large changes of a gradient, but not always those of about 10%."]}, "run_times": {"this_property": ["r²SCAN+rVV10 single point with electric field gradients (12 atoms, 144 k-points): 18 s on 4 vCPUs (Intel Xeon).", "r²SCAN+rVV10 single point (12 atoms, 144 k-points): 35 s on 4 vCPUs (Intel Xeon).", "Together these used 3.5 vCPU-minutes."]}}